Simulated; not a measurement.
{"material": "amorphous SiO₂/largely crystalline HfO₂ with an oxide layer of Lu, at 3.6×10¹⁴ cations/cm²", "family": "thinner and thicker dipole layers between amorphous silica and largely crystalline hafnia", "design": {"dopant": "Lu", "codopant": null, "share": 50, "cations": 4}, "added_cations_1e14_per_cm2": {"Lu": 3.63}, "method": "Learned potentials made this structure. NEP89 quenched the two films, and PET-MAD relaxed them, and then, with every mass set to 25 u, melted the middle of the stack at 5000 K, held it at 3200 K for 4.5 ps, cooled it to 1400 K in 9 ps and then to 100 K, and relaxed it. r²SCAN at 500 eV (PAW, Γ point, dipole correction) then relaxed it for up to 12 steps, towards 0.12 eV/Å. Atoms tagged 0 stayed where the potentials put them, and those tagged 2 moved as one body. The undoped stacks' and crystalline oxides' values were calculated beforehand in the DFT code, with the same PAW files. A threshold shift is the vacuum step of a blank, which is the same stack with a layer of HfO₂, less this stack's. The blank's layer has as many cations as this one. What HSE06 adds to the blank is taken from a blank with eight. No cell was tested for whether bonds still join the silica to the hafnia.", "check_against_measurements": "At this dose the method failed its check. With La, Al and Y, mean shifts from the blank were 0.165 V off, where predicting no shift gives 0.166, though the three came out in the measured order. From the stack with no layer, which wasn't the check's zero, they were 0.05 V off. The measured values were interpolated or scaled from other doses, and the other elements and quantities are unchecked at this one. No measured shift was compared for Lu.", "limits": "There is no silicon channel, gate metal or fixed charge, and the layer was put at the interface by hand. The potentials have no explicit long-range electrostatics. PET-MAD's energies favour large dipoles more than r²SCAN's do, so it probably exaggerates differences between layers. The slab's free faces can set its gap. The melt's height is fixed by an assumed volume for each oxide, which the added thickness mostly repeats.", "note": "This is one small glass. Its step scatters from glass to glass by 0.6 to 1.2 V, depending on the layer, so only the mean of many is a prediction. A state's shares are as the DFT code divides it among the atoms, and another division would give other shares.", "zero_of_the_shifts": "The blank only adds HfO₂ to HfO₂, which should shift nothing, yet its vacuum step lies 0.21 ± 0.05 V from that of the stack with no layer, for an unknown cause. So the zero of these shifts is unsure by about that much, and those from the blank were mostly more negative than the measured ones. This layer's mean shift is negative from the blank and positive from the stack with no layer, so the calculation doesn't show which way it moves a threshold.", "threshold_shift_of_all_cells_V": {"mean": -0.047, "standard_error": 0.087, "cells": 128, "mean_from_the_stack_with_no_layer": 0.166}, "r2SCAN": {"vacuum_step_hafnia_less_silica_eV": -0.221, "slab_gap_eV": 3.962, "highest_filled_state_shares": {"O": 0.87, "Si": 0.0, "Hf": 0.03, "Lu": 0.11}, "lowest_empty_state_shares": {"O": 0.64, "Si": 0.32, "Hf": 0.02, "Lu": 0.02}, "threshold_shift_V": -1.392, "largest_force_left_eV_per_angstrom": 0.088, "dopants": {"Lu": {"effective_coordination_number": 5.55, "oxygen_bond_angstrom": 2.239, "share_of_its_oxygens_on_Si": 0.58, "share_of_its_oxygens_on_Hf": 0.68}}, "Si_O_Si_bridges": 42, "oxygens_on_one_Si": 11, "O_O_bonds": 0}, "structure_from_the_learned_potentials": {"cell_angstrom": [10.5, 10.5, 28.0], "elements": "O O O O O O Si O O O O Si O Si O O O O O O Si Si O O O Si O O Si Si O O Si O O O Si Si O O O Si O Si O Si O O O O O Si Si Si O O Si Si O Si O Si O Si O O O Si O O O Si O Hf Hf O O Hf O Hf Hf O O Hf O O Hf O O O O O Hf Hf Hf O O O O O O Hf O Hf O O O Hf O Hf O Hf Hf Hf O O Hf O O O O O O Hf O O O O O O O O Hf O O O Hf Hf O O Hf Hf O O O Lu O O O Lu Lu Lu O O", "tags": "0111001010010010101010111001010000101100101101000110011100100100110111011222112211222222211111112221222212221112211111212111122211211221212221111111111111", "positions_angstrom": [[5.513, 0.102, 5.632], [9.797, 0.606, 9.974], [2.276, 7.105, 11.085], [5.857, 8.43, 12.403], [1.048, 9.253, 6.396], [4.401, 6.578, 8.521], [4.267, 3.828, 9.623], [0.268, 1.223, 5.591], [6.706, 2.755, 11.952], [9.171, 1.807, 7.577], [7.974, 6.078, 5.463], [1.747, 2.403, 12.89], [6.774, 4.021, 6.442], [9.333, 6.546, 8.205], [8.188, 0.733, 12.011], [2.059, 8.61, 8.71], [8.762, 8.853, 10.919], [5.366, 3.629, 8.523], [9.216, 6.529, 9.796], [2.837, 3.448, 9.083], [5.146, 7.676, 9.443], [8.251, 4.642, 6.242], [6.122, 6.789, 10.344], [7.843, 6.644, 12.189], [5.262, 5.998, 12.876], [6.03, 10.327, 8.646], [4.247, 4.987, 6.478], [6.377, 0.5, 10.096], [10.263, 1.562, 8.73], [2.531, 8.499, 10.288], [8.074, 7.434, 7.65], [4.642, 2.486, 6.224], [9.298, 1.867, 5.957], [9.106, 3.44, 5.52], [10.439, 10.091, 12.524], [2.879, 0.58, 6.131], [6.646, 1.174, 11.576], [1.226, 6.153, 11.894], [4.71, 0.629, 8.106], [7.489, 8.835, 5.536], [2.002, 2.404, 11.27], [4.408, 0.924, 6.516], [2.667, 3.442, 13.699], [1.561, 9.934, 12.792], [7.22, 0.104, 7.593], [6.234, 6.962, 11.977], [5.75, 8.758, 8.409], [9.016, 5.047, 7.631], [2.831, 7.26, 6.575], [2.033, 0.88, 13.341], [2.039, 9.694, 11.235], [1.318, 0.357, 6.512], [1.547, 7.996, 7.302], [1.526, 3.469, 10.166], [10.383, 7.048, 11.984], [1.171, 4.877, 10.854], [7.268, 7.373, 6.217], [4.265, 6.544, 6.899], [5.522, 0.62, 12.604], [5.257, 3.793, 6.91], [1.049, 0.831, 8.049], [5.715, 0.752, 14.231], [5.643, 7.14, 6.256], [7.098, 10.354, 5.981], [4.456, 4.158, 11.091], [4.135, 8.584, 10.286], [0.276, 7.023, 7.585], [9.357, 10.31, 11.333], [4.79, 2.042, 14.733], [0.247, 2.986, 9.326], [8.124, 0.929, 5.319], [9.008, 7.275, 11.221], [2.203, 9.919, 19.074], [0.482, 1.906, 22.25], [0.483, 7.161, 22.248], [5.735, 3.06, 22.672], [5.307, 9.832, 14.843], [9.454, 8.602, 17.225], [9.236, 8.311, 22.673], [9.234, 9.746, 21.144], [0.689, 0.71, 18.533], [9.289, 9.893, 19.008], [2.228, 8.309, 22.674], [7.482, 7.163, 22.253], [7.482, 0.657, 20.664], [3.982, 0.657, 20.662], [2.233, 4.496, 21.151], [5.733, 8.311, 22.681], [9.233, 5.869, 22.622], [4.828, 2.236, 17.816], [9.214, 4.99, 14.007], [0.286, 4.771, 16.7], [5.562, 8.635, 16.64], [0.472, 4.41, 14.62], [7.638, 0.554, 18.461], [6.174, 7.383, 18.053], [7.486, 3.383, 20.857], [3.983, 5.908, 20.666], [0.486, 5.9, 20.669], [9.019, 7.389, 15.708], [0.484, 3.374, 20.859], [3.982, 7.159, 22.253], [5.73, 0.619, 22.618], [2.232, 9.744, 21.143], [6.668, 4.117, 14.479], [0.483, 8.624, 20.85], [2.236, 5.867, 22.623], [5.734, 4.5, 21.147], [4.49, 4.403, 16.478], [3.869, 0.613, 18.556], [9.104, 7.095, 18.521], [5.732, 9.748, 21.149], [9.236, 4.498, 21.15], [7.35, 5.978, 18.589], [5.725, 4.639, 19.028], [9.262, 4.635, 18.974], [3.944, 3.996, 18.282], [7.605, 9.648, 17.012], [2.231, 3.056, 22.68], [2.27, 1.96, 18.343], [3.983, 3.382, 20.862], [7.644, 4.948, 16.782], [2.178, 4.83, 18.934], [0.455, 5.896, 18.43], [3.892, 9.896, 17.031], [9.232, 0.616, 22.617], [3.984, 8.631, 20.864], [0.482, 0.65, 20.665], [9.649, 2.853, 15.448], [7.366, 2.271, 17.326], [7.482, 5.91, 20.669], [5.794, 10.273, 18.959], [5.924, 3.034, 16.098], [9.233, 3.059, 22.677], [5.731, 5.869, 22.621], [3.889, 7.647, 15.929], [7.483, 1.913, 22.246], [9.126, 3.4, 17.266], [7.482, 8.631, 20.862], [2.231, 0.614, 22.615], [3.982, 1.909, 22.247], [7.755, 6.066, 15.022], [0.401, 10.088, 16.848], [1.489, 5.751, 13.422], [9.539, 1.873, 18.449], [4.863, 3.85, 13.157], [7.145, 1.393, 14.686], [0.212, 2.908, 13.152], [6.286, 7.377, 15.127], [8.379, 2.803, 13.635], [2.189, 8.836, 16.235], [4.434, 7.954, 13.878], [2.201, 8.894, 13.875], [0.921, 7.531, 17.398]]}, "structure_after_r2SCAN": {"cell_angstrom": [10.5, 10.5, 28.0], "elements": "O O O O O O Si O O O O Si O Si O O O O O O Si Si O O O Si O O Si Si O O Si O O O Si Si O O O Si O Si O Si O O O O O Si Si Si O O Si Si O Si O Si O Si O O O Si O O O Si O Hf Hf O O Hf O Hf Hf O O Hf O O Hf O O O O O Hf Hf Hf O O O O O O Hf O Hf O O O Hf O Hf O Hf Hf Hf O O Hf O O O O O O Hf O O O O O O O O Hf O O O Hf Hf O O Hf Hf O O O Lu O O O Lu Lu Lu O O", "tags": "0111001010010010101010111001010000101100101101000110011100100100110111011222112211222222211111112221222212221112211111212111122211211221212221111111111111", "positions_angstrom": [[5.513, 0.102, 5.632], [9.827, 0.601, 9.971], [2.375, 6.993, 10.974], [5.999, 8.43, 12.277], [1.048, 9.253, 6.396], [4.401, 6.578, 8.521], [4.264, 3.825, 9.621], [0.268, 1.223, 5.591], [6.733, 2.761, 11.839], [9.171, 1.807, 7.577], [7.974, 6.078, 5.463], [1.865, 2.298, 12.793], [6.774, 4.021, 6.442], [9.333, 6.546, 8.205], [8.238, 0.745, 11.978], [2.059, 8.61, 8.71], [8.867, 8.847, 10.923], [5.366, 3.629, 8.523], [9.264, 6.521, 9.792], [2.837, 3.448, 9.083], [5.186, 7.657, 9.44], [8.251, 4.642, 6.242], [6.221, 6.761, 10.269], [7.963, 6.626, 12.171], [5.395, 5.989, 12.787], [6.03, 10.327, 8.646], [4.247, 4.987, 6.478], [6.426, 0.496, 10.059], [10.263, 1.562, 8.73], [2.57, 8.437, 10.263], [8.074, 7.434, 7.65], [4.642, 2.486, 6.224], [9.298, 1.867, 5.957], [9.106, 3.44, 5.52], [10.496, 10.117, 12.549], [2.879, 0.58, 6.131], [6.692, 1.178, 11.519], [1.329, 6.108, 11.854], [4.71, 0.629, 8.106], [7.489, 8.835, 5.536], [2.075, 2.294, 11.17], [4.408, 0.924, 6.516], [2.75, 3.371, 13.596], [1.62, 9.868, 12.782], [7.22, 0.104, 7.593], [6.364, 6.952, 11.898], [5.75, 8.758, 8.409], [9.016, 5.047, 7.631], [2.831, 7.26, 6.575], [2.19, 0.797, 13.269], [2.016, 9.59, 11.214], [1.318, 0.357, 6.512], [1.547, 7.996, 7.302], [1.539, 3.419, 10.154], [10.523, 7.063, 11.944], [1.177, 4.804, 10.869], [7.268, 7.373, 6.217], [4.265, 6.544, 6.899], [5.562, 0.623, 12.523], [5.257, 3.793, 6.91], [1.049, 0.831, 8.049], [5.812, 0.73, 14.142], [5.643, 7.14, 6.256], [7.098, 10.354, 5.981], [4.431, 4.187, 11.081], [4.172, 8.56, 10.288], [0.276, 7.023, 7.585], [9.424, 10.312, 11.344], [4.916, 2.026, 14.656], [0.238, 2.984, 9.323], [8.124, 0.929, 5.319], [9.13, 7.275, 11.217], [2.448, 9.809, 18.837], [0.732, 1.812, 22.038], [0.733, 7.067, 22.036], [5.985, 2.965, 22.46], [5.483, 9.777, 14.703], [9.687, 8.496, 17.002], [9.487, 8.217, 22.461], [9.484, 9.652, 20.933], [0.913, 0.599, 18.327], [9.532, 9.78, 18.797], [2.478, 8.215, 22.463], [7.732, 7.068, 22.042], [7.732, 0.563, 20.452], [4.232, 0.563, 20.45], [2.483, 4.401, 20.94], [5.983, 8.216, 22.469], [9.483, 5.774, 22.41], [5.034, 2.221, 17.653], [9.409, 4.898, 13.801], [0.483, 4.658, 16.528], [5.826, 8.578, 16.51], [0.64, 4.305, 14.483], [7.89, 0.448, 18.262], [6.4, 7.318, 17.922], [7.736, 3.289, 20.645], [4.233, 5.814, 20.455], [0.736, 5.806, 20.457], [9.252, 7.274, 15.495], [0.734, 3.28, 20.648], [4.232, 7.065, 22.041], [5.98, 0.525, 22.407], [2.482, 9.65, 20.931], [6.855, 4.076, 14.311], [0.733, 8.53, 20.638], [2.486, 5.772, 22.411], [5.984, 4.405, 20.936], [4.732, 4.396, 16.299], [4.099, 0.57, 18.363], [9.33, 6.998, 18.299], [5.982, 9.653, 20.937], [9.487, 4.403, 20.939], [7.583, 5.904, 18.392], [5.995, 4.562, 18.824], [9.491, 4.544, 18.788], [4.195, 3.994, 18.1], [7.844, 9.551, 16.802], [2.481, 2.962, 22.468], [2.458, 1.841, 18.1], [4.233, 3.288, 20.65], [7.851, 4.857, 16.589], [2.401, 4.747, 18.73], [0.672, 5.793, 18.251], [4.176, 9.851, 16.86], [9.482, 0.522, 22.405], [4.234, 8.536, 20.652], [0.732, 0.556, 20.453], [9.772, 2.771, 15.279], [7.572, 2.185, 17.194], [7.732, 5.815, 20.457], [6.038, 10.193, 18.74], [6.162, 2.993, 15.969], [9.483, 2.964, 22.465], [5.981, 5.774, 22.409], [4.122, 7.573, 15.812], [7.733, 1.819, 22.034], [9.326, 3.31, 17.112], [7.732, 8.537, 20.65], [2.482, 0.52, 22.404], [4.232, 1.815, 22.036], [7.947, 5.995, 14.818], [0.61, 9.994, 16.632], [1.65, 5.724, 13.365], [9.769, 1.764, 18.247], [4.988, 3.837, 13.103], [7.255, 1.362, 14.572], [0.327, 2.783, 13.014], [6.513, 7.339, 14.974], [8.536, 2.744, 13.489], [2.431, 8.771, 16.187], [4.581, 7.931, 13.787], [2.289, 8.818, 13.826], [1.14, 7.428, 17.239]]}, "run_times": ["melt and quench of 2 cells with the learned potential PET-MAD, 64 runs (154 atoms): 1,735 to 4,875 s each on 4 vCPUs (AMD EPYC, Intel Xeon).", "r²SCAN relaxation, 128 runs (154 atoms): 93 to 988 s each on 16 vCPUs (AMD EPYC, Intel Xeon).", "HSE06 single point, 4 runs (154 atoms): 385 to 633 s each on 16 vCPUs (AMD EPYC, Intel Xeon)."]}